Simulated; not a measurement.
{"material": "amorphous SiO₂/largely crystalline HfO₂ with an oxide layer of Tl, at 10.9×10¹⁴ cations/cm²", "family": "thinner and thicker dipole layers between amorphous silica and largely crystalline hafnia", "design": {"dopant": "Tl", "codopant": null, "share": 50, "cations": 12}, "added_cations_1e14_per_cm2": {"Tl": 10.88}, "method": "Learned potentials made this structure. NEP89 quenched the two films, and PET-MAD relaxed them, and then, with every mass set to 25 u, melted the middle of the stack at 5000 K, held it at 3200 K for 4.5 ps, cooled it to 1400 K in 9 ps and then to 100 K, and relaxed it. r²SCAN at 500 eV (PAW, Γ point, dipole correction) then relaxed it for up to 12 steps, towards 0.12 eV/Å. Atoms tagged 0 stayed where the potentials put them, and those tagged 2 moved as one body. The undoped stacks' and crystalline oxides' values were calculated beforehand in the DFT code, with the same PAW files. A threshold shift is the vacuum step of a blank, which is the same stack with a layer of HfO₂, less this stack's. The blank's layer has as many cations as this one. What HSE06 adds to the blank is taken from a blank with eight. No cell was tested for whether bonds still join the silica to the hafnia.", "check_against_measurements": "At this dose the method failed its check. With La, Al and Y, mean shifts from the blank were 0.37 V off, where predicting no shift gives 0.29, though the three came out in the measured order. From the stack with no layer, which wasn't the check's zero, they were 0.20 V off. The measured values were interpolated or scaled from other doses, and the other elements and quantities are unchecked at this one. No measured shift was compared for Tl.", "limits": "There is no silicon channel, gate metal or fixed charge, and the layer was put at the interface by hand. The potentials have no explicit long-range electrostatics. PET-MAD's energies favour large dipoles more than r²SCAN's do, so it probably exaggerates differences between layers. The slab's free faces can set its gap. The melt's height is fixed by an assumed volume for each oxide, which the added thickness mostly repeats.", "note": "This is one small glass. Its step scatters from glass to glass by 0.6 to 1.2 V, depending on the layer, so only the mean of many is a prediction. A state's shares are as the DFT code divides it among the atoms, and another division would give other shares.", "zero_of_the_shifts": "The blank only adds HfO₂ to HfO₂, which should shift nothing, yet its vacuum step lies 0.41 ± 0.05 V from that of the stack with no layer, for an unknown cause. So the zero of these shifts is unsure by about that much, and those from the blank were mostly more negative than the measured ones.", "threshold_shift_of_all_cells_V": {"mean": -1.462, "standard_error": 0.076, "cells": 119, "mean_from_the_stack_with_no_layer": -1.042}, "r2SCAN": {"vacuum_step_hafnia_less_silica_eV": -0.967, "slab_gap_eV": 2.709, "highest_filled_state_shares": {"O": 0.65, "Si": 0.0, "Hf": 0.04, "Tl": 0.31}, "lowest_empty_state_shares": {"O": 0.28, "Si": 0.02, "Hf": 0.02, "Tl": 0.69}, "threshold_shift_V": -0.503, "largest_force_left_eV_per_angstrom": 0.106, "dopants": {"Tl": {"effective_coordination_number": 2.85, "oxygen_bond_angstrom": 2.55, "share_of_its_oxygens_on_Si": 0.38, "share_of_its_oxygens_on_Hf": 0.62}}, "Si_O_Si_bridges": 45, "oxygens_on_one_Si": 6, "O_O_bonds": 0}, "structure_from_the_learned_potentials": {"cell_angstrom": [10.5, 10.5, 30.0], "elements": "O O O O O Si Si O Si Si Si O Si Si O O O Si O Si Si O O Si Si Si O O O O O Si O O O O O O O O Si O O O Si O O O O O O O O Si O O O Si Si O Si Si Si O Si O Si O O O O O Hf O O O Hf O Hf O O O O O O O Hf O O O Hf Hf O O O O Hf O O O O O O Hf Hf O Hf O Hf O O Hf O O Hf Hf O O Hf O Hf O Hf O Hf O Hf O O Hf O Hf O O Hf O O O O O O O Hf Hf Tl Tl Tl O Tl Tl O O Tl Tl Tl Tl O Tl Tl Tl O O", "tags": "101011000000111100101101001100010011001110100001010111001011010010110110211222221212112212212221212111111112222111222112211211122212121221211211111111111111111111", "positions_angstrom": [[9.384, 7.423, 10.056], [6.463, 9.793, 5.059], [8.233, 6.266, 12.087], [7.145, 3.904, 5.44], [6.343, 4.499, 12.203], [9.403, 0.756, 8.857], [5.062, 9.721, 5.897], [4.737, 3.018, 5.983], [2.286, 0.317, 5.977], [1.471, 7.931, 7.246], [6.609, 5.971, 8.332], [3.157, 4.156, 7.713], [1.955, 6.562, 11.23], [8.497, 6.129, 10.468], [1.165, 8.221, 8.773], [3.869, 3.524, 12.29], [5.326, 6.929, 7.958], [5.747, 4.28, 6.175], [3.412, 6.765, 11.949], [3.699, 2.698, 7.173], [0.121, 8.479, 9.941], [5.695, 2.659, 10.646], [3.79, 0.089, 5.341], [5.476, 3.155, 12.177], [8.681, 3.822, 6.008], [6.807, 9.943, 8.326], [10.049, 10.009, 9.764], [5.011, 8.718, 11.578], [4.597, 8.189, 5.787], [6.177, 4.528, 7.726], [0.676, 4.201, 8.352], [4.759, 1.569, 9.913], [8.748, 3.639, 7.628], [8.982, 10.395, 5.12], [1.11, 5.567, 12.15], [6.988, 6.007, 9.887], [1.889, 9.407, 6.688], [8.011, 6.479, 7.612], [9.796, 2.19, 9.563], [7.781, 0.696, 8.804], [2.141, 4.492, 8.973], [4.516, 2.015, 8.392], [5.88, 2.134, 13.333], [9.978, 0.842, 7.336], [9.97, 1.032, 5.72], [5.452, 10.163, 7.436], [8.366, 7.775, 5.297], [3.448, 1.325, 10.878], [2.732, 6.909, 6.994], [1.123, 8.052, 11.201], [0.962, 0.732, 5.113], [3.876, 8.358, 14.027], [5.551, 0.179, 9.982], [4.526, 7.694, 12.737], [9.45, 2.54, 5.361], [2.49, 1.681, 6.85], [5.848, 6.829, 13.228], [7.912, 9.303, 5.638], [6.257, 9.479, 10.889], [6.828, 8.791, 9.518], [9.066, 6.73, 6.352], [6.99, 5.687, 13.04], [4.341, 6.862, 6.648], [4.889, 5.607, 5.743], [2.682, 2.643, 11.517], [9.337, 5.275, 5.67], [9.742, 3.687, 8.897], [2.305, 3.43, 10.162], [0.046, 7.358, 6.682], [2.224, 5.949, 9.714], [9.258, 4.74, 10.064], [7.828, 9.237, 7.272], [9.554, 9.445, 23.401], [1.478, 6.575, 20.768], [5.094, 3.083, 18.714], [0.167, 0.695, 23.121], [6.885, 7.695, 24.492], [5.734, 2.445, 24.931], [4.295, 2.443, 23.412], [2.926, 9.436, 24.874], [9.626, 9.389, 21.282], [0.482, 5.945, 24.937], [7.101, 2.906, 16.446], [5.735, 5.948, 24.931], [0.12, 4.437, 19.86], [6.221, 0.647, 17.634], [6.886, 4.196, 24.497], [2.925, 5.94, 24.885], [0.56, 8.811, 18.784], [0.167, 4.193, 23.124], [9.551, 2.445, 23.404], [10.439, 7.726, 20.268], [2.889, 0.693, 22.926], [5.414, 4.193, 23.115], [2.926, 2.436, 24.89], [5.64, 8.456, 17.869], [9.553, 5.945, 23.4], [4.374, 2.601, 21.272], [0.482, 2.442, 24.941], [9.322, 6.764, 18.79], [5.018, 9.044, 21.034], [7.39, 8.922, 19.892], [6.609, 0.992, 20.143], [3.224, 2.289, 19.441], [8.584, 5.096, 19.807], [9.477, 2.125, 21.198], [8.252, 4.55, 16.229], [5.416, 7.691, 23.106], [4.297, 5.941, 23.411], [2.892, 7.681, 22.925], [8.173, 2.449, 24.869], [6.38, 7.596, 21.214], [8.448, 8.716, 16.706], [4.938, 6.044, 21.377], [1.634, 7.69, 24.51], [1.632, 4.19, 24.517], [8.142, 4.195, 22.912], [3.706, 0.382, 19.212], [7.541, 7.68, 18.094], [8.142, 0.699, 22.912], [6.883, 0.696, 24.494], [9.303, 6.149, 21.325], [7.053, 2.326, 18.433], [8.173, 9.446, 24.862], [1.758, 4.656, 21.063], [10.15, 4.859, 15.918], [5.514, 10.034, 19.204], [2.89, 4.183, 22.933], [0.483, 9.443, 24.938], [4.299, 9.441, 23.403], [7.154, 3.671, 20.163], [1.634, 0.691, 24.512], [8.991, 1.091, 18.893], [0.17, 7.696, 23.116], [5.266, 4.21, 20.542], [5.734, 9.445, 24.924], [8.174, 5.949, 24.864], [3.247, 4.471, 19.805], [8.144, 7.693, 22.909], [8.847, 3.643, 18.245], [6.868, 6.292, 19.758], [5.412, 0.695, 23.11], [10.468, 2.508, 19.397], [8.415, 0.45, 20.755], [2.206, 10.074, 13.176], [2.504, 4.962, 13.958], [1.713, 4.592, 17.147], [1.543, 2.33, 12.554], [2.208, 9.68, 20.801], [0.165, 7.334, 16.46], [1.579, 2.307, 18.165], [7.386, 9.844, 11.953], [4.86, 2.368, 15.668], [10.051, 3.731, 12.679], [8.016, 1.227, 13.44], [6.525, 9.833, 15.685], [7.603, 5.192, 14.411], [9.007, 8.534, 13.235], [10.388, 10.39, 17.062], [4.624, 6.827, 16.219], [1.625, 2.522, 20.709], [7.242, 5.978, 17.094]]}, "structure_after_r2SCAN": {"cell_angstrom": [10.5, 10.5, 30.0], "elements": "O O O O O Si Si O Si Si Si O Si Si O O O Si O Si Si O O Si Si Si O O O O O Si O O O O O O O O Si O O O Si O O O O O O O O Si O O O Si Si O Si Si Si O Si O Si O O O O O Hf O O O Hf O Hf O O O O O O O Hf O O O Hf Hf O O O O Hf O O O O O O Hf Hf O Hf O Hf O O Hf O O Hf Hf O O Hf O Hf O Hf O Hf O Hf O O Hf O Hf O O Hf O O O O O O O Hf Hf Tl Tl Tl O Tl Tl O O Tl Tl Tl Tl O Tl Tl Tl O O", "tags": "101011000000111100101101001100010011001110100001010111001011010010110110211222221212112212212221212111111112222111222112211211122212121221211211111111111111111111", "positions_angstrom": [[9.367, 7.403, 10.08], [6.463, 9.793, 5.059], [8.141, 6.233, 12.083], [7.145, 3.904, 5.44], [5.975, 4.708, 12.263], [9.411, 0.749, 8.858], [5.062, 9.721, 5.897], [4.737, 3.018, 5.983], [2.286, 0.317, 5.977], [1.471, 7.931, 7.246], [6.609, 5.971, 8.332], [3.157, 4.156, 7.713], [1.946, 6.552, 11.24], [8.477, 6.108, 10.483], [1.15, 8.19, 8.776], [3.693, 3.411, 12.372], [5.326, 6.929, 7.958], [5.747, 4.28, 6.175], [3.382, 6.789, 12.001], [3.699, 2.698, 7.173], [0.109, 8.457, 9.948], [5.582, 2.768, 10.675], [3.79, 0.089, 5.341], [5.33, 3.239, 12.212], [8.681, 3.822, 6.008], [6.807, 9.943, 8.326], [10.043, 9.989, 9.751], [4.878, 8.781, 11.437], [4.597, 8.189, 5.787], [6.177, 4.528, 7.726], [0.676, 4.201, 8.352], [4.739, 1.608, 9.925], [8.748, 3.639, 7.628], [8.982, 10.395, 5.12], [1.124, 5.534, 12.158], [6.979, 5.987, 9.88], [1.889, 9.407, 6.688], [8.011, 6.479, 7.612], [9.806, 2.184, 9.556], [7.794, 0.693, 8.791], [2.142, 4.47, 8.985], [4.516, 2.015, 8.392], [5.885, 2.267, 13.344], [9.978, 0.842, 7.336], [9.97, 1.032, 5.72], [5.452, 10.163, 7.436], [8.366, 7.775, 5.297], [3.427, 1.276, 10.845], [2.732, 6.909, 6.994], [1.109, 8.028, 11.204], [0.962, 0.732, 5.113], [3.757, 8.607, 13.912], [5.616, 0.271, 9.971], [4.439, 7.862, 12.689], [9.45, 2.54, 5.361], [2.49, 1.681, 6.85], [5.811, 7.089, 13.206], [7.912, 9.303, 5.638], [6.193, 9.508, 10.864], [6.798, 8.802, 9.518], [9.066, 6.73, 6.352], [6.819, 5.823, 13.023], [4.341, 6.862, 6.648], [4.889, 5.607, 5.743], [2.58, 2.529, 11.495], [9.337, 5.275, 5.67], [9.742, 3.681, 8.9], [2.283, 3.385, 10.153], [0.046, 7.358, 6.682], [2.245, 5.921, 9.736], [9.246, 4.721, 10.078], [7.828, 9.237, 7.272], [9.359, 9.953, 23.416], [1.292, 7.051, 20.804], [4.897, 3.56, 18.711], [-0.029, 1.204, 23.136], [6.69, 8.203, 24.507], [5.539, 2.953, 24.946], [4.099, 2.951, 23.426], [2.731, 9.945, 24.888], [9.435, 9.883, 21.281], [0.286, 6.454, 24.952], [6.976, 3.291, 16.494], [5.539, 6.457, 24.946], [-0.063, 4.92, 19.873], [6.007, 1.104, 17.629], [6.691, 4.704, 24.512], [2.729, 6.448, 24.9], [0.356, 9.213, 18.783], [-0.028, 4.702, 23.139], [9.356, 2.954, 23.418], [10.237, 8.185, 20.321], [2.694, 1.202, 22.941], [5.219, 4.701, 23.13], [2.73, 2.944, 24.905], [5.459, 8.868, 17.883], [9.357, 6.454, 23.415], [4.181, 3.106, 21.278], [0.287, 2.951, 24.956], [9.12, 7.183, 18.84], [4.786, 9.517, 21.024], [7.178, 9.366, 19.915], [6.414, 1.431, 20.143], [3.046, 2.767, 19.45], [8.384, 5.525, 19.899], [9.273, 2.636, 21.209], [8.092, 4.943, 16.268], [5.22, 8.2, 23.12], [4.102, 6.45, 23.425], [2.696, 8.189, 22.94], [7.978, 2.957, 24.884], [6.151, 8.075, 21.228], [8.299, 9.194, 16.802], [4.713, 6.546, 21.391], [1.439, 8.199, 24.525], [1.437, 4.698, 24.532], [7.947, 4.703, 22.927], [3.523, 0.857, 19.211], [7.371, 8.105, 18.128], [7.946, 1.208, 22.927], [6.688, 1.204, 24.509], [9.123, 6.64, 21.358], [6.855, 2.78, 18.482], [7.978, 9.954, 24.876], [1.563, 5.131, 21.08], [9.978, 5.13, 15.936], [5.318, 10.48, 19.192], [2.694, 4.691, 22.948], [0.288, 9.951, 24.953], [4.104, 9.95, 23.418], [6.931, 4.114, 20.212], [1.439, 1.199, 24.527], [8.825, 1.548, 18.925], [-0.025, 8.204, 23.131], [5.056, 4.722, 20.535], [5.539, 9.953, 24.939], [7.979, 6.457, 24.879], [3.043, 4.953, 19.809], [7.949, 8.201, 22.924], [8.629, 4.118, 18.313], [6.667, 6.724, 19.795], [5.217, 1.203, 23.124], [10.289, 2.989, 19.417], [8.221, 0.941, 20.788], [1.852, 10.048, 13.4], [2.581, 5.115, 13.984], [1.499, 5.044, 17.117], [1.378, 2.133, 12.43], [2.05, 10.13, 20.808], [0.084, 7.873, 16.645], [1.39, 2.79, 18.165], [7.275, 9.82, 11.986], [4.795, 2.672, 15.692], [10.058, 3.754, 12.793], [7.951, 1.255, 13.384], [6.341, 10.173, 15.723], [7.411, 5.358, 14.411], [8.805, 8.512, 13.348], [10.208, 10.912, 17.11], [4.551, 7.083, 16.347], [1.439, 2.995, 20.719], [7.066, 6.462, 17.025]]}, "run_times": ["melt and quench of 2 cells with the learned potential PET-MAD, 64 runs (162 atoms): 2,665 to 5,609 s each on 4 vCPUs (AMD EPYC, Intel Xeon).", "r²SCAN relaxation, 119 runs (162 atoms): 107 to 829 s each on 16 vCPUs (AMD EPYC, Intel Xeon).", "HSE06 single point, 4 runs (162 atoms): 426 to 900 s each on 16 vCPUs (AMD EPYC, Intel Xeon)."]}